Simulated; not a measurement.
{"formula": "HfPd2Pt", "space_group": "Cmcm", "property": "optical response and colour of a metal", "method": {"name": "r²SCAN", "program": "dft", "known_error": "In our tests on 21 metals, its reflectance near 633 nm missed the measured one by 4 percentage points in the median, but by 19 to 28 in copper, TiN and AuAl₂, and in an earlier test by 38 in VN."}, "notes": ["The spectrum is that of independent particles, without local fields or spin–orbit coupling. The free electrons' damping isn't calculated, but taken as 0.1 eV. The transitions between bands are smeared by 0.1 eV, and their lifetimes, which would smooth peaks and dips, are left out.", "A reflectance is a flat surface's at normal incidence, and the colour is that of its mirror reflection in daylight. They and ε are means over polarisations. The film is free-standing and has that mean ε, and the sunlight is AM1.5G. The sphere is far smaller than the wavelength, and a value for a range is a mean over photon energy. The dip is the lowest clear local minimum from 390 to 750 nm, and its place is only rough.", "The lowest plasmon is taken as the first energy at which ε₁ rises through zero with an ε₂ under 2, or under 5 if that zero is sharp. The strongest peak of energy loss can lie far higher. Over 8 eV ε₁ often grazes zero, so the plasmon can be many eV wide, and another zero could have counted. Its energy hasn't been tested against measurement."], "structure": {"cell": {"a": 5.612, "b": 9.801, "c": 4.626}, "sites": [["Hf", "4c", 0, 0.17, 0.25], ["Pd", "8g", 0.2479, 0.4201, 0.25], ["Pt", "4c", 0, 0.6665, 0.25]], "relaxed_in": "r²SCAN", "starting_structure": "a calculated one from the Alexandria database"}, "values": {"unscreened_plasma_energy_of_free_electrons_eV": 3.34, "least_unscreened_plasma_energy_over_polarisations_eV": 2.76, "polarisation_of_plasmon_and_onset": "along c", "lowest_plasmon_eV": 23.55, "interband_onset_eV": null, "reflectance_percent": {"450 nm": 60, "550 nm": 55, "633 nm": 52, "650 nm": 52}, "permittivity_at_633_nm": {"ε1": 16, "ε2": 24}, "dip_in_reflectance": {"wavelength_nm": 700, "reflectance_percent": 51}, "interband_ε2": {"0.5 eV": 12, "0.75 eV": 13, "1 eV": 21, "1.25 eV": 27, "1.5 eV": 26, "2 eV": 24, "3 eV": 22, "5 eV": 10}, "colour_CIELAB": {"L*": 79, "a*": -2, "b*": -4, "C*": 4}, "sunlight_absorbed_by_an_opaque_piece_percent": 46, "daylight_through_a_10_nm_film_percent": 15, "width_of_hyperbolic_range_eV": 0.0, "absorption_of_a_small_sphere_in_water_um2_per_um3": {"400 to 700 nm": 8.8, "700 to 1350 nm": 3.3}, "mean_interband_ε2_from_800_to_2500_nm": 20}, "ground_state": {"method": "r²SCAN", "program": "dft", "energy_above_hull_meV_per_atom": 16, "magnetic_order": "none"}, "notes_on_the_results": {"notes": ["The free electrons' plasma energy is 3.34 eV (2.8 along a, 3.1 along b and 4.0 along c). The plasmon is given for light polarised along c, where the crystal conducts best. That polarisation's ε₁ first rises through zero at 0.72 eV, but with an ε₂ of 23 that is too damped to count as a plasmon. The lowest zero that is sharp, or has little loss, is the plasmon at 23.55 eV.", "Up to 8 eV, the mean ε₂ of the transitions between bands has local peaks of 28 at 1.4 eV and 33 at 2.5 eV. For light polarised along c, the ε₂ of the transitions between bands is already over 1 at 0.3 eV, the lowest energy that is looked at, so no onset is given. A clear window, in which it stays under 1 just above the plasmon, is looked for only where the plasmon lies under 5 eV.", "The absorption of a small sphere of it in water has no strong, clear peak between 0.5 and 5 eV, but rises to 56 μm² per μm³ by 5 eV. The sphere's plasmon needs ε₁ near −3.5 and a small ε₂.", "From 2.36 eV to 3.51 eV, ε₁ is negative for one polarisation and positive for another, and that is the widest of several such stretches. But to count as hyperbolic it has to be larger in size than ε₂ in both, and no such range is 0.05 eV wide. Within that stretch it comes nearest at 2.65 eV, where ε is 10 + 33i along a, −0.76 + 39i along b and −6.4 + 20i along c.", "The remaining notes are on the crystal's structure and ground state.", "The crystal lies 16 meV per atom above another structure of this formula, one from Alexandria in space group P4/mmm."]}, "run_times": {"this_property": ["r²SCAN single point with independent-particle optics (8 atoms, 504 k-points, 252-point k-mesh for the optics, 161 bands, k·p interpolation between the k-points): 98 s on 4 vCPUs (AMD EPYC)."]}}